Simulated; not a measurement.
{"formula": "Ti6Ga2Al", "space_group": "P-62m", "property": "a calculation that gave no result", "of": {"calculation": "magnetocrystalline anisotropy", "settings": {"functional": "r2SCAN", "self-consistent": false}}, "method": {"name": "magnetocrystalline anisotropy, for the crystal as relaxed in r²SCAN", "program": "dft"}, "caution": "The crystal's structure or ground state is in some doubt; see the notes after the results.", "structure": {"cell": {"a": 7.357, "c": 3.218}, "sites": [["Ti", "3f", 0.2835, 0, 0], ["Ti", "3g", 0.614, 0, 0.5], ["Ga", "2c", "1/3", "2/3", 0], ["Al", "1b", 0, 0, 0.5]], "relaxed_in": "r²SCAN", "starting_structure": "a calculated one from the Alexandria database"}, "ground_state": {"method": "r²SCAN", "program": "dft", "energy_above_hull_meV_per_atom": 85, "magnetic_order": "antiferromagnetic"}, "notes_on_the_results": {"notes": ["The anisotropy is not settled, since the spins' response to spin–orbit coupling could not be solved.", "The remaining notes are on the crystal's structure and ground state.", "Only some starts reach its moments, and DFT often gives such a metal moments that the real one lacks, so this one's may not be real."]}, "run_times": {"this_calculation": ["r²SCAN single point with force-theorem magnetic anisotropy, stopped by an error (18 atoms, 150 k-points, spin-polarised): 59 s on 16 vCPUs (AMD EPYC)."]}}